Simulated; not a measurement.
{"formula": "SmPO4", "space_group": "P2_1/c", "property": "infrared spectrum", "method": {"name": "r²SCAN, from the harmonic vibrations at Γ and the Born charges", "program": "our DFT code", "known_error": "In our tests of r²SCAN on 200 measured infrared and Raman lines of 41 crystals, half of the frequencies were within 1.6% and nine in ten within 7%, soft ones worst, but no intensity was compared with a measurement; none of those tests used our PAW files with 4f in the core."}, "notes": ["By symmetry, the optical modes are 18Ag + 18Bg, seen in Raman spectra alone; and 17Au + 16Bu, seen in infrared spectra alone.", "Only a few kinds of bond are examined in naming a mode's motion, so it may also stretch others.", "The lines are at their harmonic, transverse frequencies. Stability away from Γ wasn't calculated. Intensities are areas, averaged over directions and for a mole of the formula as it's written. A relative one has the largest as 100, and is null where symmetry forbids the line. Brackets give the direction of the field that is absorbed. Only the main shares of the kinetic energy are given.", "The remaining notes are on the crystal's structure and ground state.", "Sm is calculated as trivalent, with its 4f electrons held in the core, so their moment and levels are left out. Its PAW file is pslibrary's, regenerated with an added f projector that was set by agreement with VASP.", "Sm's empty 4f level may really lie below the conduction band, and narrow the gap.", "The gap in r²SCAN is usually too narrow, unless a real 4f level lies inside it."], "caution": "Some of these results are doubtful; see the notes after them.", "values": {"infrared_active_lines": 33, "strongest_line_cm-1": 1029, "its_intensity_km_per_mol": 868, "total_intensity_km_per_mol": 4503, "highest_polar_longitudinal_frequency_cm-1": 1182, "lines": [{"frequency_cm-1": 88, "symmetry": "Bg", "relative_intensity": null, "raman_active": true, "kinetic_energy": "Sm 75%, O 21%"}, {"frequency_cm-1": 89, "symmetry": "Ag", "relative_intensity": null, "raman_active": true, "kinetic_energy": "Sm 86%"}, {"frequency_cm-1": 93, "symmetry": "Au (∥ b)", "relative_intensity": 0, "raman_active": false, "kinetic_energy": "Sm 85%"}, {"frequency_cm-1": 109, "symmetry": "Ag", "relative_intensity": null, "raman_active": true, "kinetic_energy": "Sm 82%"}, {"frequency_cm-1": 113, "symmetry": "Bu (⊥ b)", "relative_intensity": 5, "raman_active": false, "kinetic_energy": "Sm 71%, O 22%"}, {"frequency_cm-1": 123, "symmetry": "Au (∥ b)", "relative_intensity": 0, "raman_active": false, "kinetic_energy": "Sm 91%"}, {"frequency_cm-1": 126, "symmetry": "Ag", "relative_intensity": null, "raman_active": true, "kinetic_energy": "Sm 94%"}, {"frequency_cm-1": 133, "symmetry": "Bg", "relative_intensity": null, "raman_active": true, "kinetic_energy": "Sm 64%, O 31%"}, {"frequency_cm-1": 141, "symmetry": "Bg", "relative_intensity": null, "raman_active": true, "kinetic_energy": "Sm 86%"}, {"frequency_cm-1": 157, "symmetry": "Bg", "relative_intensity": null, "raman_active": true, "kinetic_energy": "O 50%, Sm 43%"}, {"frequency_cm-1": 167, "symmetry": "Bu (⊥ b)", "relative_intensity": 15, "raman_active": false, "kinetic_energy": "O 65%, Sm 25%"}, {"frequency_cm-1": 170, "symmetry": "Au (∥ b)", "relative_intensity": 4, "raman_active": false, "kinetic_energy": "O 75%"}, {"frequency_cm-1": 173, "symmetry": "Ag", "relative_intensity": null, "raman_active": true, "kinetic_energy": "O 87%", "motion": "turns PO₄ groups"}, {"frequency_cm-1": 185, "symmetry": "Bg", "relative_intensity": null, "raman_active": true, "kinetic_energy": "O 92%", "motion": "turns PO₄ groups"}, {"frequency_cm-1": 186, "symmetry": "Ag", "relative_intensity": null, "raman_active": true, "kinetic_energy": "O 63%, P 25%", "motion": "shifts PO₄ groups"}, {"frequency_cm-1": 186, "symmetry": "Bu (⊥ b)", "relative_intensity": 20, "raman_active": false, "kinetic_energy": "O 63%, Sm 27%", "motion": "stretches Sm–O"}, {"frequency_cm-1": 194, "symmetry": "Ag", "relative_intensity": null, "raman_active": true, "kinetic_energy": "O 68%, P 22%", "motion": "shifts PO₄ groups"}, {"frequency_cm-1": 194, "symmetry": "Au (∥ b)", "relative_intensity": 11, "raman_active": false, "kinetic_energy": "O 63%, Sm 19%, P 17%", "motion": "shifts PO₄ groups"}, {"frequency_cm-1": 207, "symmetry": "Bu (⊥ b)", "relative_intensity": 26, "raman_active": false, "kinetic_energy": "O 61%, Sm 33%", "motion": "stretches Sm–O"}, {"frequency_cm-1": 217, "symmetry": "Au (∥ b)", "relative_intensity": 15, "raman_active": false, "kinetic_energy": "O 66%, P 18%, Sm 16%", "motion": "shifts PO₄ groups"}, {"frequency_cm-1": 226, "symmetry": "Bu (⊥ b)", "relative_intensity": 3, "raman_active": false, "kinetic_energy": "O 65%, P 26%", "motion": "shifts PO₄ groups"}, {"frequency_cm-1": 234, "symmetry": "Bg", "relative_intensity": null, "raman_active": true, "kinetic_energy": "O 69%, P 22%", "motion": "shifts PO₄ groups"}, {"frequency_cm-1": 236, "symmetry": "Ag", "relative_intensity": null, "raman_active": true, "kinetic_energy": "O 83%, P 17%", "motion": "stretches Sm–O"}, {"frequency_cm-1": 244, "symmetry": "Bg", "relative_intensity": null, "raman_active": true, "kinetic_energy": "O 68%, P 24%", "motion": "shifts PO₄ groups"}, {"frequency_cm-1": 247, "symmetry": "Au (∥ b)", "relative_intensity": 0, "raman_active": false, "kinetic_energy": "O 86%", "motion": "turns PO₄ groups"}, {"frequency_cm-1": 257, "symmetry": "Bu (⊥ b)", "relative_intensity": 8, "raman_active": false, "kinetic_energy": "O 86%", "motion": "turns PO₄ groups"}, {"frequency_cm-1": 269, "symmetry": "Ag", "relative_intensity": null, "raman_active": true, "kinetic_energy": "O 80%", "motion": "turns PO₄ groups"}, {"frequency_cm-1": 272, "symmetry": "Bg", "relative_intensity": null, "raman_active": true, "kinetic_energy": "O 75%, P 24%", "motion": "shifts PO₄ groups"}, {"frequency_cm-1": 272, "symmetry": "Au (∥ b)", "relative_intensity": 2, "raman_active": false, "kinetic_energy": "O 89%", "motion": "turns PO₄ groups"}, {"frequency_cm-1": 293, "symmetry": "Bg", "relative_intensity": null, "raman_active": true, "kinetic_energy": "O 76%, P 19%", "motion": "shifts PO₄ groups"}, {"frequency_cm-1": 301, "symmetry": "Au (∥ b)", "relative_intensity": 0, "raman_active": false, "kinetic_energy": "O 83%", "motion": "turns PO₄ groups"}, {"frequency_cm-1": 304, "symmetry": "Ag", "relative_intensity": null, "raman_active": true, "kinetic_energy": "O 96%", "motion": "turns PO₄ groups"}, {"frequency_cm-1": 311, "symmetry": "Bu (⊥ b)", "relative_intensity": 4, "raman_active": false, "kinetic_energy": "O 93%", "motion": "turns PO₄ groups"}, {"frequency_cm-1": 390, "symmetry": "Bu (⊥ b)", "relative_intensity": 0, "raman_active": false, "kinetic_energy": "O 98%", "motion": "bends PO₄ groups"}, {"frequency_cm-1": 397, "symmetry": "Bg", "relative_intensity": null, "raman_active": true, "kinetic_energy": "O 99%", "motion": "bends PO₄ groups"}, {"frequency_cm-1": 406, "symmetry": "Au (∥ b)", "relative_intensity": 0, "raman_active": false, "kinetic_energy": "O 94%", "motion": "bends PO₄ groups"}, {"frequency_cm-1": 419, "symmetry": "Ag", "relative_intensity": null, "raman_active": true, "kinetic_energy": "O 99%", "motion": "bends PO₄ groups"}, {"frequency_cm-1": 474, "symmetry": "Ag", "relative_intensity": null, "raman_active": true, "kinetic_energy": "O 97%", "motion": "bends PO₄ groups"}, {"frequency_cm-1": 489, "symmetry": "Au (∥ b)", "relative_intensity": 2, "raman_active": false, "kinetic_energy": "O 89%", "motion": "bends PO₄ groups"}, {"frequency_cm-1": 503, "symmetry": "Bu (⊥ b)", "relative_intensity": 0, "raman_active": false, "kinetic_energy": "O 96%", "motion": "bends PO₄ groups"}, {"frequency_cm-1": 517, "symmetry": "Bg", "relative_intensity": null, "raman_active": true, "kinetic_energy": "O 96%", "motion": "bends PO₄ groups"}, {"frequency_cm-1": 530, "symmetry": "Au (∥ b)", "relative_intensity": 15, "raman_active": false, "kinetic_energy": "O 82%, P 17%", "motion": "bends PO₄ groups"}, {"frequency_cm-1": 532, "symmetry": "Ag", "relative_intensity": null, "raman_active": true, "kinetic_energy": "O 75%, P 25%", "motion": "bends PO₄ groups"}, {"frequency_cm-1": 553, "symmetry": "Bu (⊥ b)", "relative_intensity": 22, "raman_active": false, "kinetic_energy": "O 73%, P 27%", "motion": "bends PO₄ groups"}, {"frequency_cm-1": 559, "symmetry": "Bg", "relative_intensity": null, "raman_active": true, "kinetic_energy": "O 82%, P 18%", "motion": "bends PO₄ groups"}, {"frequency_cm-1": 560, "symmetry": "Au (∥ b)", "relative_intensity": 0, "raman_active": false, "kinetic_energy": "O 80%, P 20%", "motion": "bends PO₄ groups"}, {"frequency_cm-1": 569, "symmetry": "Ag", "relative_intensity": null, "raman_active": true, "kinetic_energy": "O 74%, P 25%", "motion": "bends PO₄ groups"}, {"frequency_cm-1": 574, "symmetry": "Bu (⊥ b)", "relative_intensity": 0, "raman_active": false, "kinetic_energy": "O 81%, P 18%", "motion": "bends PO₄ groups"}, {"frequency_cm-1": 589, "symmetry": "Bg", "relative_intensity": null, "raman_active": true, "kinetic_energy": "O 78%, P 20%", "motion": "bends PO₄ groups"}, {"frequency_cm-1": 615, "symmetry": "Bu (⊥ b)", "relative_intensity": 33, "raman_active": false, "kinetic_energy": "O 69%, P 30%", "motion": "bends PO₄ groups"}, {"frequency_cm-1": 625, "symmetry": "Ag", "relative_intensity": null, "raman_active": true, "kinetic_energy": "O 72%, P 27%", "motion": "bends PO₄ groups"}, {"frequency_cm-1": 627, "symmetry": "Bg", "relative_intensity": null, "raman_active": true, "kinetic_energy": "O 76%, P 24%", "motion": "bends PO₄ groups"}, {"frequency_cm-1": 636, "symmetry": "Au (∥ b)", "relative_intensity": 0, "raman_active": false, "kinetic_energy": "O 73%, P 26%", "motion": "bends PO₄ groups"}, {"frequency_cm-1": 960, "symmetry": "Au (∥ b)", "relative_intensity": 23, "raman_active": false, "kinetic_energy": "O 88%", "motion": "stretches P–O"}, {"frequency_cm-1": 962, "symmetry": "Bu (⊥ b)", "relative_intensity": 7, "raman_active": false, "kinetic_energy": "O 93%", "motion": "stretches P–O"}, {"frequency_cm-1": 969, "symmetry": "Bg", "relative_intensity": null, "raman_active": true, "kinetic_energy": "O 98%", "motion": "stretches P–O symmetrically"}, {"frequency_cm-1": 980, "symmetry": "Ag", "relative_intensity": null, "raman_active": true, "kinetic_energy": "O 98%", "motion": "stretches P–O symmetrically"}, {"frequency_cm-1": 995, "symmetry": "Au (∥ b)", "relative_intensity": 88, "raman_active": false, "kinetic_energy": "O 69%, P 31%", "motion": "stretches P–O antisymmetrically"}, {"frequency_cm-1": 1001, "symmetry": "Ag", "relative_intensity": null, "raman_active": true, "kinetic_energy": "O 61%, P 39%", "motion": "stretches P–O antisymmetrically"}, {"frequency_cm-1": 1004, "symmetry": "Bu (⊥ b)", "relative_intensity": 16, "raman_active": false, "kinetic_energy": "O 65%, P 35%", "motion": "stretches P–O antisymmetrically"}, {"frequency_cm-1": 1029, "symmetry": "Bu (⊥ b)", "relative_intensity": 100, "raman_active": false, "kinetic_energy": "O 60%, P 40%", "motion": "stretches P–O antisymmetrically"}, {"frequency_cm-1": 1030, "symmetry": "Ag", "relative_intensity": null, "raman_active": true, "kinetic_energy": "O 62%, P 38%", "motion": "stretches P–O antisymmetrically"}, {"frequency_cm-1": 1038, "symmetry": "Bg", "relative_intensity": null, "raman_active": true, "kinetic_energy": "O 58%, P 42%", "motion": "stretches P–O antisymmetrically"}, {"frequency_cm-1": 1039, "symmetry": "Au (∥ b)", "relative_intensity": 0, "raman_active": false, "kinetic_energy": "O 58%, P 42%", "motion": "stretches P–O antisymmetrically"}, {"frequency_cm-1": 1069, "symmetry": "Ag", "relative_intensity": null, "raman_active": true, "kinetic_energy": "O 58%, P 42%", "motion": "stretches P–O antisymmetrically"}, {"frequency_cm-1": 1079, "symmetry": "Bg", "relative_intensity": null, "raman_active": true, "kinetic_energy": "O 58%, P 41%", "motion": "stretches P–O antisymmetrically"}, {"frequency_cm-1": 1088, "symmetry": "Bu (⊥ b)", "relative_intensity": 93, "raman_active": false, "kinetic_energy": "O 58%, P 41%", "motion": "stretches P–O antisymmetrically"}, {"frequency_cm-1": 1090, "symmetry": "Bg", "relative_intensity": null, "raman_active": true, "kinetic_energy": "O 59%, P 41%", "motion": "stretches P–O antisymmetrically"}, {"frequency_cm-1": 1103, "symmetry": "Au (∥ b)", "relative_intensity": 3, "raman_active": false, "kinetic_energy": "O 59%, P 41%", "motion": "stretches P–O antisymmetrically"}]}, "structure": {"cell": {"a": 6.35, "b": 6.899, "c": 8.049, "beta": 126.07}, "sites": [["Sm", "4e", 0.1846, 0.1559, 0.2824], ["P", "4e", 0.3104, 0.6615, 0.1975], ["O", "4e", 0.1183, 0.6656, 0.6174], ["O", "4e", 0.1878, 0.5034, 0.2501], ["O", "4e", 0.3396, 0.6025, 0.0277], ["O", "4e", 0.4097, 0.2109, 0.1223]], "relaxed_in": "r²SCAN", "starting_structure": "a measured one from the Crystallography Open Database"}, "ground_state": {"method": "r²SCAN", "program": "our DFT code", "energy_above_hull_meV_per_atom": 0, "magnetic_order_without_4f_moments": "none"}, "notes_on_the_results": {"notes": ["The second strongest line, at 1088 cm⁻¹, is 93% as strong as the strongest, so a small error could make them change places.", "The Born charges, as means over directions and each element's atoms, are 4.06 for Sm, 3.59 for P and −1.91 for O. A line's dipole needn't follow from the mean Born charges, since their principal values run from −2.80 to −1.05 for O."]}, "run_times": {"this_property": ["Our DFT code, r²SCAN DFPT Γ-point phonons, permittivity and Born charges with their ground state (24 atoms, 36 k-points): 12 min on 16 vCPUs (Intel Xeon)."]}}